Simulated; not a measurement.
{"formula": "KNa2BO3", "space_group": "Pmmn", "property": "point defect", "of": {"defect": "N on O's site", "site": ["O", "4f", 0.5371, 0.25, 0.6648]}, "method": {"name": "r²SCAN supercell at one k-point, searched from several starting structures in PBEsol, corrected for its size, and set against HSE06's band edges", "program": "VASP 6.6.1, with our DFT code for the band edges and the permittivity, and pydefect 0.10.1 for the correction", "known_error": "Twenty-four acceptors' levels were 0.26 eV from measured ones on average, and mostly too deep; formation energies were 0.5 eV off for Schottky and Frenkel pairs, nearly all in halides, and a like calculation of neutral oxygen vacancies was 0.8 eV off."}, "notes": ["The remaining notes are on the crystal's structure and ground state.", "The gap in r²SCAN is typically 20 to 30% too narrow, by our tests."], "values": {"host_band_gap_eV": 4.68, "stable_charges": [1, 0, -1], "transition_levels": [{"charges": "+1/0", "above_valence_band_eV": 0.02, "below_conduction_band_eV": 4.66}, {"charges": "0/-1", "above_valence_band_eV": 3.16, "below_conduction_band_eV": 1.52}], "formation_energy_with_fermi_level_at_valence_band_top_eV": {"+1": 1.43, "0": 1.44, "-1": 4.6}, "formation_energy_with_fermi_level_in_mid_gap_eV": 1.44, "growth_for_these_energies": {"favours_the_defect": "most", "chemical_potentials_from_elements_at_0_K_eV": {"N": -1.03, "O": -4.39}, "in_equilibrium_with": ["N₂ gas at 1000 K and 1 bar", "solid KNa₂BN₂ from the Materials Project"]}, "unpaired_electrons": {"+1": 0, "0": 1, "-1": 0}, "capture_of_a_carrier": {"charge_before": -1, "captures": "hole", "zero_phonon_line_eV": 3.16, "relaxation_energy_eV": 1.04, "mean_phonon_energy_meV": 89, "huang_rhys_factor": 11.7, "classical_barrier_to_nonradiative_capture_eV": 1.08, "emission_peak_if_radiative_eV": 2.12, "emission_width_at_300_K_eV": 0.74}}, "structure": {"origin_choice": 2, "cell": {"a": 5.581, "b": 5.983, "c": 5.55}, "sites": [["K", "2a", 0.25, 0.25, 0.0779], ["Na", "4e", 0.25, 0.5208, 0.6255], ["B", "2b", 0.25, 0.75, 0.2041], ["O", "2b", 0.25, 0.75, 0.9558], ["O", "4f", 0.5371, 0.25, 0.6648]], "relaxed_in": "r²SCAN", "starting_structure": "a measured one from the Crystallography Open Database"}, "ground_state": {"method": "r²SCAN", "program": "our DFT code", "energy_above_hull_meV_per_atom": 0, "magnetic_order": "none"}, "notes_on_the_results": {"notes": ["Charges from +1 to −1 were calculated, in a supercell of 56 atoms whose images lie 9.9 Å apart. There, at one mean-value k-point, away from Γ, VASP relaxed ten defect structures with PBEsol, and then, with r²SCAN, the best at each charge that the defect held. A relaxation stops, often at its first step in the second functional, once it is predicted to gain under 4 meV more in the first or 8 meV in the second, and that gain is counted. One that runs out of steps may have up to 50 meV left. The size correction (after Kumagai and Oba) uses a static permittivity of 6.1 to 6.6 by axis. Of two sites it is on the one that is lowest at a charge of −1, by 0.06 eV in PBEsol. Its other charges were started only there, and on another site its levels may differ.", "Aligned by the mean electrostatic potential, HSE06's valence-band top lies 0.83 eV below r²SCAN's, and its conduction-band bottom 0.20 eV above r²SCAN's, whose gap is 3.65 eV with the supercell's settings. Unless it is said below, a deep level stays put while those edges move, so its depth changes by that edge's shift.", "At a charge of −1, it has 1 B at 1.41 Å, where O had 1 B at 1.39 Å. At a charge of 0, with one unpaired electron and 74% of the atoms' spin on one N, it has 1 B at 1.44 Å, where O had 1 B at 1.39 Å. At a charge of +1, it has 1 B at 1.41 Å, where O had 1 B at 1.39 Å.", "At a charge of −1 the defect can capture a hole from the valence-band top, which frees 3.16 eV. The atoms then move, by 1.7 amu^½ Å in mass-weighted distance, and give 1.04 eV to phonons, so the emission peaks at 2.12 eV. Of that relaxation, 0.59 eV is the correction for the cell's size, mostly for the ions' polarisation beyond it. The motion and its forces are only those within the cell. By the forces that set off that motion, the phonons' mean energy is 89 meV, and so the Huang–Rhys factor is 12. That makes the band 0.72 eV wide at half its height in the cold, and 0.74 eV at 300 K. The two states' parabolas cross 1.1 eV up, which is the classical barrier to capture without light. Any error in HSE06's gap passes into these energies. Stiff modes rule the phonons' mean energy, so the Huang–Rhys factor is a lower bound. The hole is taken from its band's edge, though by this method it first traps itself in this crystal, by 0.76 eV, which would lower the zero-phonon line by as much. In our tests in GaN, this method's emission peaks were 0.15 to 0.9 eV too low.", "N₂ and O₂ are taken as no richer than at 1000 K and 1 bar, and all else is at 0 K. With the Fermi level less than 0.07 eV below the conduction-band bottom its energy is below zero, so it would form until it had pushed the Fermi level back.", "The level (+1/0) lies inside r²SCAN's own valence band, and would leave the gap if it moved with that edge to HSE06's. The level (+1/0) lies so near the valence-band top that the charge +1 may not be stable. By this method, the last hole at a charge of +1 is bound hardly more deeply, if at all, than one that traps itself in the perfect crystal, which gains 0.76 eV with its self-interaction avoided. So it may belong or pass to the host, and that charge may not be stable. Only the nearest neighbours are listed, so longer bonds may be left out. HSE06 often makes so wide a gap too narrow, by a few tenths of an eV or, in the widest, by over 2 eV, so levels may lie further from one edge or both than is given, and one just inside the true gap may be missed. The edges' error also passes into the formation energies of charged states, and of those with a shallow or localised carrier."]}, "run_times": {"this_property": ["Our DFT code, r²SCAN single point (14 atoms, 54 k-points): 7 s on 4 vCPUs (AMD EPYC).", "Our DFT code, HSE06 single point (14 atoms, 36 k-points): 19 s on 16 vCPUs (AMD EPYC).", "Our DFT code, r²SCAN single point with band energies (14 atoms, 108 k-points, bands at 4 k-points): 9 s on 4 vCPUs (AMD EPYC).", "Our DFT code, r²SCAN DFPT Γ-point phonons, permittivity and Born charges with their ground state (14 atoms, 54 k-points, further k-points of its own for the field's response): 24 s on 16 vCPUs (AMD EPYC).", "pydefect, finite-size charge corrections, 10 runs: 2 s each on 4 vCPUs (AMD EPYC), summing to 20 s.", "Its runs, timed or not, include those on the perfect crystal, and any on an element, but not those behind its hull of competing phases."]}}